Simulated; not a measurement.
{"formula": "Cs(NH3)NH2", "space_group": "Pnma", "property": "elastic stiffness", "method": {"name": "r²SCAN, from the stresses under strains of about 1% with the atoms relaxed, at 0 K", "program": "dft", "known_error": "In our tests of r²SCAN on semiconductors and insulators without moments, the bulk modulus was typically 6% from the measured one (167 crystals), and the shear modulus 4%, mostly too high (57)."}, "notes": ["The constants are the independent ones, in Voigt's notation, with x along a and y in the plane of a and b.", "The remaining notes are on the crystal's structure and ground state.", "The gap in r²SCAN is typically 20 to 30% too narrow, by our tests."], "caution": "Some of these results are doubtful; see the notes after them.", "values": {"bulk_modulus_GPa": null, "shear_modulus_GPa": null, "young_modulus_GPa": null, "poisson_ratio": null, "elastically_stable": false, "elastic_constants_GPa": {"C11": 17.7, "C12": 6.8, "C13": 12.7, "C22": 32.0, "C23": 9.0, "C33": 22.8, "C44": 8.7, "C55": 1.9, "C66": -0.5}, "density_g_per_cm3": 2.84}, "structure": {"cell": {"a": 7.015, "b": 5.636, "c": 9.813}, "sites": [["Cs", "4c", 0.2047, 0.25, 0.0541], ["N", "4c", 0.1217, 0.25, 0.3695], ["N", "4c", 0.387, 0.25, 0.7231], ["H", "4c", 0.1164, 0.25, 0.4738], ["H", "4c", 0.2426, 0.25, 0.7121], ["H", "4c", 0.2658, 0.25, 0.3522], ["H", "8d", 0.0882, 0.6009, 0.282]], "relaxed_in": "r²SCAN", "starting_structure": "a calculated one from the Materials Project"}, "ground_state": {"method": "r²SCAN", "program": "dft", "energy_above_hull_meV_per_atom": 15, "magnetic_order": "none"}, "notes_on_the_results": {"notes": ["The crystal is mechanically unstable, and has no moduli: the strain ε₆ lowers its energy. That strain's stiffness is so near zero that a small error could reverse this.", "The remaining notes are on the crystal's structure and ground state.", "The crystal lies 15 meV per atom above another structure of this formula, one from the Materials Project in space group Pnma too but with its atoms arranged differently."]}, "run_times": {"this_property": ["r²SCAN relaxation in a fixed cell for the elastic constants, 7 runs (32 atoms, 48 k-points): from 6 s (4 steps) to 14 s (5 steps) on 16 vCPUs, summing to 71 s."]}}